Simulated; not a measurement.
{"material": "amorphous Hf₆₀Ba₃₅Sc₅ oxide", "nominal_atomic_percent": {"Ba": 13.33, "Hf": 22.86, "O": 61.9, "Sc": 1.9}, "how_its_cells_were_made": "The learned potential PET-MAD-S 1.6 cooled 6 melts of about 101 atoms (starting temperature 4500 K) at 99 K/ps, with its pressure corrected to DFT's, to 45% of their starting temperature, and then to 300 K in a few ps. VASP, in r²SCAN+rVV10 without spin, then relaxed each glass's atoms and volume at 0 K. Springs kept the hot anions from pairing. So fast a quench leaves more disorder than a real glass has, and the composition may really crystallise or unmix.", "cell": "Number 3 of 6. One cell's values scatter about the glass's.", "atoms_in_the_cell": {"Ba": 13, "Hf": 23, "O": 62, "Sc": 2}, "structure": {"method": "A learned potential's quench, last relaxed in r²SCAN+rVV10 by our DFT code.", "cubic_cell_side_angstrom": 11.508, "positions_angstrom": {"Ba": [[0.05, 5.57, 2.21], [4.24, 0.36, 8.8], [9.18, 0.31, 5.46], [3.93, 0.62, 4.2], [0.35, 9.59, 3.68], [8.63, 1.92, 8.83], [9.68, 3.31, 0.23], [9.21, 10.89, 1.11], [5.74, 8.74, 11.14], [7.84, 6.32, 9.28], [7.42, 2.81, 3.38], [3.03, 6.37, 0.43], [3.32, 3.62, 6.15]], "Hf": [[6.53, 9.8, 3.36], [3.23, 6.55, 8.29], [0.3, 5.58, 9.47], [10.52, 4.06, 6.15], [3.63, 8.51, 2.96], [1.66, 6.48, 5.16], [6.16, 5.26, 1.07], [0.1, 8.76, 7.32], [10.36, 8.14, 10.86], [8.93, 7.27, 5.31], [0.49, 1.54, 2.35], [6.04, 1.66, 0.07], [8.3, 9.54, 8.49], [5.93, 8.46, 6.54], [0.7, 0.25, 10.57], [0.72, 0.63, 7.44], [8.33, 7.42, 2.19], [2.26, 3.12, 10.3], [5.42, 5.99, 4.09], [3.03, 9.76, 6.41], [3.4, 3.07, 1.7], [3.39, 11.16, 0.95], [5.25, 3.97, 9.37]], "O": [[0.28, 5.0, 4.88], [7.09, 5.73, 2.9], [4.04, 8.01, 7.06], [4.35, 3.26, 11.23], [8.05, 11.33, 7.87], [8.99, 5.55, 6.33], [7.26, 9.17, 1.66], [3.09, 9.05, 1.09], [5.13, 11.37, 11.23], [7.09, 4.1, 8.33], [4.74, 10.28, 2.51], [4.75, 5.33, 7.92], [2.4, 5.17, 9.67], [2.23, 2.49, 3.22], [10.75, 3.14, 2.39], [10.92, 4.76, 7.9], [5.82, 4.09, 5.0], [1.92, 11.41, 2.32], [3.66, 2.96, 8.68], [1.11, 7.38, 8.54], [5.55, 5.59, 10.65], [2.1, 5.61, 6.89], [1.7, 1.41, 9.15], [8.67, 3.05, 5.81], [11.34, 2.17, 6.54], [4.89, 7.06, 2.18], [2.91, 9.8, 4.43], [6.47, 8.66, 8.55], [8.07, 8.74, 6.58], [10.75, 7.82, 5.73], [2.49, 10.72, 10.66], [1.85, 7.39, 3.23], [2.57, 0.34, 6.5], [11.14, 1.09, 0.52], [8.52, 9.16, 10.5], [10.08, 8.45, 8.61], [3.52, 7.85, 9.84], [0.76, 7.25, 11.05], [4.7, 1.46, 1.78], [8.14, 8.64, 3.94], [10.08, 6.11, 10.41], [10.76, 0.37, 3.3], [11.29, 10.6, 6.42], [5.36, 8.32, 4.38], [2.31, 1.55, 0.27], [0.3, 3.7, 10.25], [4.69, 4.47, 2.38], [9.54, 6.49, 3.52], [5.04, 10.28, 6.35], [11.5, 9.83, 10.84], [10.01, 8.14, 1.33], [1.64, 8.3, 5.99], [3.51, 5.89, 4.66], [7.66, 6.53, 0.5], [6.62, 6.56, 5.77], [6.1, 2.06, 9.63], [6.98, 3.5, 0.88], [10.91, 0.35, 9.01], [7.17, 0.1, 3.74], [1.99, 4.13, 0.78], [1.71, 9.94, 8.14], [7.96, 1.21, 0.04]], "Sc": [[7.23, 4.53, 6.38], [1.83, 8.84, 10.1]]}}, "density": {"method": "The volume that VASP's r²SCAN+rVV10 gave after the learned potential's quench.", "known_error": "It was 4% from the measured density (root mean square) in 45 oxide glasses and dense films.", "g_per_cm3": 7.6}, "thermal_conductivity": {"method": "Calculated by the harmonic theory of Allen and Feldman, in r²SCAN+rVV10 without spin, by our plane-wave PAW DFT code. That relaxed the cell's atoms again at its volume, to 0.003 eV/Å, and found its force constants by perturbation theory, at 500 eV and Γ. They were interpolated to 4×4×4 wavevectors, with the long-ranged forces of the Born charges. A mode's diffusivity sums its couplings to the others by the heat flux, and we gave that sum's delta function a Gaussian's standard deviation of 0.93 meV, which is four spacings of the lower half of the modes. The modes have Bose–Einstein statistics, and the structure is frozen at every temperature. Anharmonicity, the long free paths of sound waves, any electrons' heat and a film's interfaces are left out.", "known_error": "It usually reads low, and it failed its check on films. For about 55 bulk oxide glasses at room temperature, it gave a median 0.8 of the measured value, and 0.65 to 1.1 for eight in ten. About a quarter of those were measured as diffusivities, which we multiplied by our own heat capacities. For 19 oxide and nitride films the median was 0.8 too, but that range was 0.5 to 1.6, and it predicted the changes between one laboratory's films no better than assuming none. In–Zn and In–Ga–Zn oxides read 0.45 to 0.75, and no oxide of Hf or Zr could be checked. Other temperatures are nearly unchecked, and the cold values can be much lower still, as Si₃N₄'s was at 100 K.", "at_300_k_w_per_m_k": 0.646, "along_x_y_and_z_at_300_k_w_per_m_k": [0.655, 0.689, 0.595], "by_temperature_w_per_m_k": {"100 K": 0.355, "150 K": 0.467, "200 K": 0.549, "250 K": 0.606, "300 K": 0.646, "400 K": 0.695, "500 K": 0.721, "600 K": 0.736}}, "dielectric_response": {"method": "Perturbation theory in r²SCAN+rVV10 by our DFT code, on a shifted 2×2×2 mesh, with the ions' part from the harmonic modes at Γ. One soft mode can dominate that part in a cell.", "known_error": "These weren't themselves checked against measurements. In 356 oxide cells both constants were a median 2% above those of a method in VASP, whose static constant erred by about 25% against measured oxides. That one was 1.6 to 1.8 times too high for five of nine films with much La or Zr, and only 0.4 to 0.6 of the four highest measured constants, those of Nb₂O₅, SrTa₂O₆, LaLuO₃ and a bismuth borate.", "electronic_dielectric_constant": 3.93, "static_dielectric_constant": 17.8, "mean_born_charges_e": {"Ba": 2.79, "Hf": 4.66, "O": -2.43, "Sc": 3.55}}, "run_times": ["r²SCAN+rVV10 relaxation, perturbation theory with a field and Allen–Feldman sums in our DFT code (100 atoms): 946 s on 16 vCPUs (AMD EPYC)."]}